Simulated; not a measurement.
{"formula": "CaCuP4O12", "space_group": "C2/c", "property": "surface energy and band edges", "of": {"face": "(1 1 -1)", "terminations": ["O, with Ca (out of CaO) at 0.36 Å, O (out of PO) at 0.79 Å, O at 0.90 Å, PO at 1.13 Å, 2 O (out of 3 O) at 2.10 Å and 2 P at 2.27 Å beneath it as cut", "O (out of 3 O), with P (out of PO) at 1.44 Å, O at 1.70 Å, O (out of CaO) at 1.87 Å and O at 2.38 Å beneath it as cut"]}, "method": {"name": "r²SCAN on a slab", "program": "dft"}, "notes": ["The cut isn't flat, but goes round some atoms.", "The cut breaks 6.9 Ca–O (2.24 to 2.37 Å) and 4.1 Cu–O (1.97 to 2.22 Å) bonds per nm², for the two new faces together.", "The slab's two sides differ, so its energy and stress are their means, and any pair of numbers is in the order of the terminations.", "The slab is bare and stoichiometric. A learned potential (PET-OMat) chose its cut.", "The remaining notes are on the crystal's structure and ground state.", "r²SCAN can choose the wrong magnetic order, or give one to a crystal that really has none."], "caution": "Some of these results are doubtful; see the notes after them.", "structure": {"cell": {"a": 12.23, "b": 8.672, "c": 9.71, "beta": 117.7}, "sites": [["Ca", "4e", 0, 0.5538, 0.25], ["Cu", "4c", 0.25, 0.25, 0], ["P", "8f", 0.0063, 0.2182, 0.4704], ["P", "8f", 0.1917, -0.0027, 0.6909], ["O", "8f", 0.0436, 0.3594, 0.4194], ["O", "8f", 0.0488, 0.2327, 0.9206], ["O", "8f", 0.0872, 0.1201, 0.1791], ["O", "8f", 0.1235, 0.1056, 0.5427], ["O", "8f", 0.2146, 0.4074, 0.8391], ["O", "8f", 0.2417, 0.0825, 0.8388]], "relaxed_in": "r²SCAN", "starting_structure": "a calculated one from the Materials Project", "slab": {"atoms": 108, "thickness_A": 18.8, "surface_cell": {"a": 7.5, "b": 9.76, "gamma": 97.1}}}, "values": {"mean_surface_energy_J_per_m2": null, "ionisation_energy_eV": null, "electron_affinity_eV": null}, "ground_state": {"method": "r²SCAN", "program": "dft", "energy_above_hull_meV_per_atom": 12, "magnetic_order": "antiferromagnetic"}, "notes_on_the_results": {"notes": ["As cut, the slab has an electric field inside, from a polar cut or from charge that passes between its sides, and it wasn't relaxed. Another termination of this face needn't have one. Such a field tilts a slab's levels, and makes its energy depend on its thickness. So its figures are unreliable, and none is given as a value.", "The remaining notes are on the crystal's structure and ground state.", "Without a U, the gap in r²SCAN of a compound with moments on an open d shell can be several times too narrow."], "on_the_method": {"known_error": "None applies, since it gives no value."}}, "run_times": {"this_property": ["The learned potential PET-OMat, first guess at the structure, which DFT may not use (36 atoms): 14 s on 4 vCPUs (AMD EPYC).", "The learned potential PET-OMat, screening and relaxations of candidate slabs, 5 runs: from 2.9 min (at most 96 atoms, 1 face) to 19 min (at most 200 atoms, 10 faces) on 16 vCPUs (AMD EPYC), summing to 35 min.", "r²SCAN single point, 24 runs (spin-polarised): from 16 s (36 atoms, 36 k-points) to 19 min (108 atoms, 48 k-points, cell with vacuum) on 16 vCPUs (AMD EPYC), summing to 89 min.", "r²SCAN single point (180 atoms, 32 k-points, spin-polarised, cell with vacuum): 37 min on 32 vCPUs (Intel Xeon).", "r²SCAN relaxation in a fixed cell, 4 runs (spin-polarised, cell with vacuum): from 2.4 min (72 atoms, 9 k-points, 13 steps) to 3.4 min (108 atoms, 9 k-points, 8 steps) on 16 vCPUs (AMD EPYC), summing to 12 min.", "r²SCAN single point with band energies, 3 runs (spin-polarised): from 14 s (36 atoms, 18 k-points, bands at 1 k-point) to 5.3 min (108 atoms, 16 k-points, bands at 20 k-points, cell with vacuum) on 16 vCPUs (AMD EPYC), summing to 9.3 min.", "HSE06 single point with band energies (36 atoms, 18 k-points, bands at 4 k-points, spin-polarised): 93 s on 16 vCPUs (AMD EPYC).", "HSE06 single point, 2 runs (72 atoms, spin-polarised, cell with vacuum): 6.3 min (9 k-points) and 7.2 min (6 k-points) on 16 vCPUs (AMD EPYC).", "Together these used 62 vCPU-hours.", "These runs were for 6 cuts of its faces together."]}}